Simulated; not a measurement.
{"formula": "Ba2Mg3In", "space_group": "R-3m", "property": "Bader charges", "method": {"name": "r²SCAN, with Bader's analysis of the density", "program": "our DFT code", "known_error": "In our tests on over 100 crystals, our DFT code's and VASP's mean charges of an element differed by 0.01 e in the median, and by about 0.3 e at most, in perchlorates, where our DFT code's match a calculation with all the electrons."}, "notes": ["A Bader charge is not an oxidation state: in a salt it's usually smaller, and in an alloy it also counts how the atoms share the space.", "Our own script averages the atoms' charges, and gives any maximum of the density on a bond between two like atoms of a non-metal or metalloid to those atoms.", "Electrons between the atoms, as in an electride, count as an atom's unless the density has a maximum there."], "structure": {"cell": {"a": 6.482, "c": 16.189}, "sites": [["Ba", "6c", 0, 0, 0.3718], ["Mg", "9d", 0.5, 0, 0.5], ["In", "3a", 0, 0, 0]], "relaxed_in": "r²SCAN", "starting_structure": "a calculated one from the Alexandria database"}, "values": {"mean_charges_e": {"Ba": 0.97, "Mg": -0.01, "In": -1.93}, "mean_basin_volumes_Å3": {"Ba": 32.4, "Mg": 27.2, "In": 50.0}}, "ground_state": {"method": "r²SCAN", "program": "our DFT code", "energy_above_hull_meV_per_atom": 27, "magnetic_order": "none"}, "run_times": {"this_property": ["Our DFT code, r²SCAN single point with Bader charges (6 atoms, 448 k-points): 14 s on 4 vCPUs (AMD EPYC)."]}}